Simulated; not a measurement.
{"formula": "In3GaP4", "space_group": "P-43m", "property": "point defect", "of": {"defect": "P vacancy"}, "method": {"name": "HSE06 supercell at one k-point, with the atoms held where r²SCAN left them after a search in PBEsol, and corrected for its size", "program": "VASP 6.6.1, with our DFT code for the band gap and the permittivities, and pydefect 0.10.1 for the correction", "known_error": "Seven anion vacancies' levels were 0.5 eV from measured ones on average."}, "notes": ["VASP then ran HSE06 on six of the defect's structures and on the perfect cell, with the atoms held. Those are the states that were stable in r²SCAN or might become so, and the hybrid hasn't tested any other charge. The valence-band top is the perfect cell's highest level, moved by r²SCAN's step from its k-point to the true top, and the gap of 1.6 eV is HSE06's by our DFT code.", "The remaining notes are on the crystal's structure and ground state.", "The gap in r²SCAN is typically 20 to 30% too narrow, by our tests."], "caution": "Some of these results are doubtful; see the notes after them.", "values": {"host_band_gap_eV": 1.57, "stable_charges": [3, 1, -1], "further_charges_may_be_stable": true, "transition_levels": [{"charges": "+3/+1", "above_valence_band_eV": 0.21, "below_conduction_band_eV": 1.36}, {"charges": "+1/-1", "above_valence_band_eV": 1.17, "below_conduction_band_eV": 0.4}]}, "structure": {"cell": {"a": 5.792}, "sites": [["In", "3c", 0, 0.5, 0.5], ["Ga", "1a", 0, 0, 0], ["P", "4e", 0.2388, 0.2388, 0.2388]], "relaxed_in": "r²SCAN", "starting_structure": "a calculated one from the Alexandria database"}, "ground_state": {"method": "r²SCAN", "program": "our DFT code", "energy_above_hull_meV_per_atom": 19, "magnetic_order": "none"}, "notes_on_the_results": {"notes": ["Charges from +3 to −3 were calculated, in a supercell of 48 atoms whose images lie 10.0 Å apart. There, at one mean-value k-point, away from Γ, VASP relaxed 19 defect structures with PBEsol, and then, with r²SCAN, the best at each charge that the defect held. A relaxation stops, often at its first step in the second functional, once it is predicted to gain under 4 meV more in the first or 8 meV in the second, and that gain is counted. One that runs out of steps may have up to 50 meV left. The size correction (after Kumagai and Oba) uses a static permittivity of 12.5.", "As the Fermi level rises through the gap, the defect's charge goes from +3 to +1, then −1. (+3/+1) lies 0.21 eV above the valence-band top and 1.36 eV below the conduction-band bottom. It takes more than one electron at once (negative U), and there the charge +2 lies 0.19 eV higher. (+1/−1) lies 1.17 eV above the valence-band top and 0.40 eV below the conduction-band bottom. It takes more than one electron at once, but there the charge 0 lies 0.04 eV higher, so near that a negative U isn't shown.", "Counting from the valence-band top, the study from r²SCAN's energies, in the same gap, has (+3/+1) at 0.10 eV; (+1/−1) at 1.08 eV.", "At a charge of +3, its nearest Ga (at first 2.40 Å away) moves about 0.6 Å outwards, and its 3 nearest In (at first 2.55 Å away) move about 0.5 Å outwards. At a charge of +1, its nearest Ga (at first 2.40 Å away) moves about 0.6 Å outwards, and its 3 nearest In (at first 2.55 Å away) move about 0.25 Å inwards. At a charge of −1, its nearest Ga (at first 2.40 Å away) moves about 0.15 Å inwards, and its 3 nearest In (at first 2.55 Å away) move by 0.3 to 0.6 Å inwards.", "That near the valence-band top, and at so high a charge, (+3/+1) may not lie in the gap at all, given the error of the correction for the cell's size."]}, "run_times": {"this_property": ["Our DFT code, r²SCAN single point (8 atoms, 54 k-points): 4 s on 4 vCPUs (Intel Xeon 6975P-C).", "Our DFT code, HSE06 single point with band energies (8 atoms, 5×5×5 k-mesh, bands at 2 k-points): 37 s on 16 vCPUs (AMD EPYC).", "Our DFT code, r²SCAN single point with band energies (8 atoms, 5×5×5 k-mesh, bands at 4 k-points): 7 s on 4 vCPUs (AMD EPYC).", "Our DFT code, r²SCAN DFPT Γ-point phonons, permittivity and Born charges with their ground state (8 atoms, 108 k-points, 500-point k-mesh for the density and further k-points of its own for the field's response): 28 s on 16 vCPUs (AMD EPYC).", "pydefect, finite-size charge corrections, 27 runs: 2 to 3 s each on 4 vCPUs (AMD EPYC), summing to 63 s.", "Its runs, timed or not, include those on the perfect crystal, and the semilocal search for the defect's structures."]}}